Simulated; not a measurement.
{"formula": "Mn6Ge2N", "space_group": "P-4m2", "property": "relaxed structure and formation energy", "method": {"name": "r²SCAN", "program": "dft", "known_error": "On magnetic metals in our tests, it missed measured formation enthalpies by 0.08 eV per atom and volumes by 2% on average. Its competing phases and elements may have used any of our builds. Put on one zero, their energies agreed within 0.13 meV per atom in nine of ten, but about one magnetic run in fifty ended in another state."}, "notes": ["A learned potential took the relaxation's first steps, and DFT finished it. No distortion of lower symmetry was looked for, except any that an order of spins or orbitals brings, so the crystal may be unstable against one.", "The hull is built from a list of measured and predicted phases of these elements, in the same method. Most of those were relaxed by a learned potential and then loosely by DFT, which in a few left the potential's cell as it was.", "In our tests the cohesive energies of 22 transition metals missed by 0.4 eV per atom on average, and a compound carries its elements' errors in proportion.", "The states at the Fermi level are averaged over about 0.1 eV.", "A label such as Mn1 counts that element's sites, in the structure's order.", "Our list of phases has no other structure of this formula, so none was compared.", "A non-collinear magnetic order, of which none was calculated, may be lower.", "r²SCAN can give a metal moments that are too large, or that the real one lacks, and can choose the wrong order.", "r²SCAN's large moments on Mn made several metals' volumes over 5% too large in our tests."], "values": {"formation_energy_eV_per_atom": -0.271, "energy_above_hull_meV_per_atom": 20, "cohesive_energy_eV_per_atom": 3.82, "band_gap_eV": 0.0, "states_at_fermi_level_per_eV_per_atom": 0.52, "unenhanced_sommerfeld_coefficient_mJ_per_K2_per_mol_of_atoms": 1.23, "density_g_per_cm3": 6.58, "volume_Å3_per_atom": 13.7, "magnetic_order": "antiferromagnetic", "kind_of_order_is_decided_in_this_method": true, "net_moment_μB_per_formula_unit": 0.0, "dimensions_of_bonding": 3, "is_polar": false, "nearest_neighbours_Å": {"Mn–N": 1.98, "Mn–Ge": 2.65}, "neighbours": {"Mn1": "1 N at 2.03 Å, 8 Mn at 2.70 to 2.92 Å and 4 Ge at 2.79 Å", "Mn2": "2 N at 1.98 Å (173° apart), 8 Mn (2 at 2.75, 4 at 2.80 and 2 at 2.92 Å) and 4 Ge (2 at 2.80 and 2 at 2.98 Å)", "Mn3": "4 Ge (2 at 2.65 and 2 at 2.76 Å) and 8 Mn (2 at 2.70, 4 at 2.79 and 2 at 2.82 Å) [cuboctahedron]", "Ge": "12 Mn at 2.65 to 2.98 Å [cuboctahedron]", "N": "6 Mn (4 at 1.98 and 2 at 2.03 Å) [NMn₆ octahedron, angles 86 to 94°]"}, "shortest_distances_of_other_pairs_Å": {"Ge–Ge": 3.71}, "lowest_mixture_of_other_formulas": [{"formula": "Mn5Ge2", "space_group": "Ibam", "share_of_atoms": 0.583, "formation_energy_eV_per_atom": -0.169, "structure_is_from": "the Materials Project"}, {"formula": "Mn3GeN", "space_group": "Cmcm", "share_of_atoms": 0.278, "formation_energy_eV_per_atom": -0.401, "structure_is_by_analogy": true}, {"formula": "Mn3N2", "space_group": "I4/mmm", "share_of_atoms": 0.139, "formation_energy_eV_per_atom": -0.585, "structure_is_from": "the Materials Project"}], "energy_above_that_mixture_meV_per_atom": 20}, "structure": {"cell": {"a": 3.946, "c": 7.921}, "sites": [["Mn", "2e", 0, 0, 0.2565], ["Mn", "2g", 0, 0.5, 0.0154], ["Mn", "2g", 0, 0.5, 0.4899], ["Ge", "2f", 0.5, 0.5, 0.2658], ["N", "1a", 0, 0, 0]], "relaxed_in": "r²SCAN", "before_relaxation": {"source": "a calculated one, made by putting other elements into a structure from the Materials Project or the Crystallography Open Database and relaxing it with the learned potential PET-OMat", "space_group": "P4/mmm", "cell": {"a": 3.772, "c": 7.155}, "sites": [["Mn", "2e", 0, 0.5, 0.5], ["Mn", "2f", 0, 0.5, 0], ["Mn", "2g", 0, 0, 0.2657], ["Ge", "2h", 0.5, 0.5, 0.2606], ["N", "1a", 0, 0, 0]]}}, "notes_on_the_results": {"notes": ["The crystal's relaxation began in space group P4/mmm with 9 atoms in the primitive cell, and didn't keep that symmetry.", "The formation energy is relative to antiferromagnetic δ-Mn (lower in r²SCAN than its usual form), diamond Ge and N₂ molecules."]}, "run_times": {"relaxation_and_ground_state": ["The learned potential PET-OMat, first guess at the structure, which DFT may not use (9 atoms): 10 s on 4 vCPUs (AMD EPYC).", "r²SCAN single point, 26 runs (9 atoms, spin-polarised): from 9 s (100 k-points) to 37 s (432 k-points, light settings) on 4 vCPUs (AMD EPYC), summing to 9.4 min.", "r²SCAN single point, 18 runs (spin-polarised): from 9 s (18 atoms, 196 k-points, light settings) to 26 s (9 atoms, 784 k-points) on 16 vCPUs (AMD EPYC), summing to 4.4 min.", "r²SCAN relaxation, 8 runs (spin-polarised): from 10 s (9 atoms, 294 k-points, 4 steps) to 41 s (18 atoms, 196 k-points, 8 steps) on 16 vCPUs (AMD EPYC), summing to 3.2 min.", "r²SCAN single point with band energies (18 atoms, 392 k-points, bands at 111 k-points, spin-polarised): 45 s on 16 vCPUs (AMD EPYC).", "Together these used 2.9 vCPU-hours."]}}